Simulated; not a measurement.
{"formula": "Ag2P2O7", "space_group": "C2/m", "property": "surface energy and band edges", "of": {"face": "(0 0 1)", "termination": "half a plane of Ag, with 2 O at 1.06 Å beneath it as cut"}, "method": {"name": "r²SCAN on a slab, with HSE06 for the band edges that are marked so", "program": "dft", "known_error": "Magnets with a gap are untested, and on ten faces of other crystals ionisation energies were on average 0.8 eV too low in r²SCAN and 0.4 eV off in HSE06, and up to 1.7 and 1.1 too low."}, "notes": ["The slab was started in the crystal's magnetic order, and no other was tried at the face.", "The moments are sizes, for each element's outermost atoms, however deep those lie. Each is within a sphere whose radius is about 0.4 of its atom's shortest bond, so a change in that bond at the face changes the value by that alone.", "The cut leaves half of one plane on each side, and a face that ends in a whole plane can have very different values.", "The slab's atoms weren't shaken in DFT, so any distortion that orders the orbitals at the face may have been missed. In our tests with a U on six faces whose ions have a choice of orbitals, shaking lowered two surface energies, by 12 and 23%.", "The slab is bare and stoichiometric. A learned potential (PET-OMat) chose its cut and starting positions, from which r²SCAN relaxed it, with its middle held. A reconstruction may have been missed.", "The remaining notes are on the crystal's structure and ground state.", "r²SCAN can choose the wrong magnetic order, or give one to a crystal that really has none."], "caution": "Some of these results are doubtful; see the notes after them.", "structure": {"cell": {"a": 7.205, "b": 8.866, "c": 4.581, "beta": 107.92}, "sites": [["Ag", "4g", 0, 0.3053, 0], ["P", "4i", 0.1974, 0, 0.4163], ["O", "2c", 0, 0, 0.5], ["O", "4i", 0.3638, 0, 0.7247], ["O", "8j", 0.207, 0.1434, 0.2424]], "relaxed_in": "r²SCAN", "starting_structure": "a calculated one, made by putting other elements into a structure from the Materials Project or the Crystallography Open Database and relaxing it with the learned potential PET-OMat", "slab": {"atoms": 110, "thickness_A": 21.8, "surface_cell": {"a": 7.21, "b": 8.87, "gamma": 90.0}}}, "values": {"surface_energy_J_per_m2": 0.54, "ionisation_energy_eV": 7.2, "electron_affinity_eV": 6.49, "ionisation_energy_hse06_eV": 8.21, "electron_affinity_hse06_eV": 6.12, "gap_at_face_eV": 0.7, "tensile_surface_stress_averaged_over_directions_N_per_m": -0.7, "outer_atoms_move_out_from_slab_middle_A": {"Ag": {"least": -1.16, "greatest": -0.84}}, "moment_within_spheres_of_topmost_atoms_μB": {"Ag": 0.4}, "their_moment_within_spheres_in_the_crystal_μB": {"Ag": 0.44}}, "ground_state": {"method": "r²SCAN", "program": "dft", "energy_above_hull_meV_per_atom": 9, "magnetic_order": "antiferromagnetic"}, "notes_on_the_results": {"notes": ["Relaxing moves Ag atoms by up to 1.4 Å, so the values are of a face that has rearranged, and may no longer end as it was cut.", "The cut breaks 12.5 Ag–O (2.12 to 2.18 Å) bonds per nm², besides 6.3 Ag–O (2.71 Å) contacts, for the two new faces together.", "The remaining notes are on the crystal's structure and ground state.", "The crystal lies 9 meV per atom above another structure of this formula, one built by analogy with a form of Pd₂P₂O₇, in space group C2/c.", "Without a U, the gap in r²SCAN of a compound with moments on an open d shell can be several times too narrow."]}, "run_times": {"this_property": ["The learned potential PET-OMat, first guess at the structure, which DFT may not use (22 atoms): 13 s on 4 vCPUs (AMD EPYC).", "The learned potential PET-OMat, screening and relaxations of candidate slabs, 4 runs: from 3.4 min (at most 96 atoms, 1 face) to 13 min (at most 96 atoms, 11 faces) on 16 vCPUs (AMD EPYC), summing to 28 min.", "r²SCAN relaxation in a fixed cell, 6 runs (spin-polarised, cell with vacuum): from 89 s (66 atoms, 10 k-points, 8 steps) to 12 min (110 atoms, 12 k-points, 9 steps) on 16 vCPUs (Intel Xeon), summing to 33 min.", "r²SCAN single point, 12 runs (spin-polarised): from 15 s (22 atoms, 128 k-points) to 4.5 min (110 atoms, 12 k-points, cell with vacuum) on 16 vCPUs, summing to 19 min.", "r²SCAN single point with band energies, 5 runs (spin-polarised): from 13 s (22 atoms, 45 k-points, bands at 1 k-point) to 9.3 min (110 atoms, 16 k-points, bands at 20 k-points, cell with vacuum) on 16 vCPUs (Intel Xeon), summing to 18 min.", "HSE06 single point with band energies (22 atoms, 45 k-points, bands at 5 k-points, spin-polarised): 75 s on 16 vCPUs (AMD EPYC).", "HSE06 single point, 3 runs (spin-polarised, cell with vacuum): from 9.2 min (66 atoms, 6 k-points) to 11 min (44 atoms, 8 k-points) on 16 vCPUs (Intel Xeon), summing to 31 min.", "Together these used 35 vCPU-hours.", "These runs were for 3 cuts of its faces together."]}}